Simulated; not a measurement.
{"material": "HfRu on CdTe(110)", "family": "metallic compounds on III–V and II–VI semiconductors", "design": {"semiconductor": "CdTe", "face": "(110)", "contact": "HfRu"}, "name": "HfRu on CdTe(110)", "semiconductor": "CdTe", "semiconductor_face": "(110)", "contact": "HfRu", "contact_structure": "relaxed from COD 1538250", "contact_space_group": "Pm-3m", "spin": "none, so any magnetic order is left out", "terminating_element": null, "segregated_element": null, "method": "Periodic cells of alternating semiconductor and contact, each with two interfaces and its own orientation of the contact, which takes the strain. The learned potential PET-MAD chose each cell's endings and arrangement. Our DFT code then relaxed all but the semiconductor's middle in r²SCAN (PAW, 480 eV). A barrier joins r²SCAN's Fermi level to the bulk's HSE06 band edges through the electrostatic potential in that middle, with spin–orbit coupling in the valence edge. It and the interface energy are means of the cell's two interfaces. The interface energy is against the bulk semiconductor and the strained contact, whose strain energy is the learned potential's, at the chemical potentials given, which are in the middle of any range that is left free, and against the pure element for any added atoms. That with no reservoir has each cell at the potentials that favour it least, of those that the two crystals allow. A relaxation has settled once its forces are under 0.12 eV/Å and the next step promises under 0.03 eV, or once they are under 0.35 eV/Å and two steps have gained under 0.03 eV.", "check_against_measurements": {"summary": "This method failed its comparison with measurements on such contacts. Against 47 published barriers of cleanly laid contacts on III–V crystals, nearly all pure metals and two on an antimony-covered face, it was 0.30 eV off (root mean square), and 0.19 eV too low on average. The difference between two contacts on one crystal was 0.22 eV off, which is worse than the 0.17 eV of predicting none, though the difference between two semiconductors under one metal did beat that. These compounds, the ordered alloys and interface energies are unchecked. So these values are this method's, and aren't known to be a real contact's.", "properties": {}}, "notes": ["every interface is clean and at 0 K; the search lets the outer 3 to 4 Å of each crystal mix, which for a reactive metal can take up most or all of the contact, as that may be only 11 Å thick", "the search is short and can miss the lowest arrangement, and the barriers have no image lowering or band bending", "the k-mesh is shifted to leave out the zone's centre, so states at a band's very edge aren't sampled; a negative barrier means that the Fermi level lies in the band, and its size is rough", "VASP supplied the band edges' small steps from the k-mesh to the true extrema, and the spin–orbit shift", "the comparison with measurements above has no II–VI crystal; in a separate one, electron barriers on ZnS, ZnTe and CdTe were nearly 0.4 eV too low"], "caution": "Some of these results are doubtful; see the notes after them.", "electron_barrier_eV": 0.09, "hole_barrier_eV": 1.16, "hse06_band_gap_eV": 1.24, "interface_energy_J_per_m2": 1.07, "interface_energy_with_no_reservoir_J_per_m2": 1.71, "values_are": "means over the cells", "cells_without_a_result": 0, "barrier_standard_error_eV": 0.17, "barrier_standard_error_is": "from the difference between a cell's two interfaces", "chemical_potentials_against_the_elements_eV": {"Cd": -0.57, "Te": -0.57, "Hf": -0.86, "Ru": -0.86}, "cells": [{"contact_face": "(110)", "contact_strains_percent": [1.5, 1.5], "area_angstrom2": 60.9, "formula": "Cd23Hf25Ru24Te26", "electron_barrier_eV": 0.29, "hole_barrier_eV": 0.95, "interface_energy_J_per_m2": 1.1, "rough_electron_barriers_at_the_semiconductors_upper_and_lower_faces_from_the_field_in_its_middle_eV": [0.48, 0.09], "k_mesh": [4, 4, 1], "largest_force_eV_per_angstrom": 0.115, "relaxation_settled": true, "thickest_mixed_layer_angstrom": 0.0, "contact_atoms": 49, "contact_atoms_over_3.6_angstrom_from_the_semiconductors": 32, "structure_from_the_learned_potential": {"lattice_angstrom": [[4.639, 6.561, 0.0], [-4.639, 6.561, 0.0], [-2.324, -2.839, 42.589]], "species": ["Hf", "Hf", "Hf", "Hf", "Ru", "Ru", "Ru", "Ru", "Hf", "Ru", "Ru", "Ru", "Hf", "Ru", "Hf", "Hf", "Te", "Hf", "Te", "Cd", "Te", "Te", "Cd", "Te", "Cd", "Cd", "Te", "Te", "Te", "Cd", "Cd", "Te", "Te", "Cd", "Cd", "Te", "Te", "Cd", "Cd", "Te", "Te", "Cd", "Cd", "Te", "Te", "Cd", "Cd", "Te", "Te", "Cd", "Cd", "Te", "Te", "Cd", "Cd", "Cd", "Cd", "Te", "Te", "Cd", "Te", "Te", "Cd", "Cd", "Te", "Te", "Hf", "Hf", "Hf", "Hf", "Ru", "Ru", "Ru", "Ru", "Ru", "Ru", "Ru", "Ru", "Hf", "Hf", "Hf", "Hf", "Ru", "Ru", "Ru", "Ru", "Hf", "Hf", "Hf", "Hf", "Ru", "Ru", "Ru", "Ru", "Hf", "Hf", "Hf", "Hf"], "cartesian_positions_angstrom": [[-2.322, 5.1, -17.904], [2.319, 5.1, -17.888], [-2.32, 8.382, -17.851], [2.319, 8.382, -17.833], [-0.003, 6.743, -17.839], [0.004, 0.182, -17.839], [-0.01, 3.457, -17.827], [0.01, 10.018, -17.826], [0.066, 5.09, -15.674], [2.318, 3.396, -15.685], [2.319, 6.781, -15.684], [-2.321, 6.708, -15.673], [-0.066, 11.651, -15.669], [-2.32, 3.56, -15.614], [0.005, 8.383, -15.431], [-0.003, 1.82, -15.43], [2.316, 8.431, -13.46], [-2.315, 5.285, -13.472], [-2.315, 8.312, -13.425], [2.316, 5.028, -13.356], [0.095, 11.661, -11.691], [-0.095, 5.088, -11.678], [-2.324, 3.361, -10.917], [-2.319, 8.508, -9.528], [-4.401, 6.712, -9.182], [-0.24, 6.707, -9.178], [2.318, 8.026, -9.01], [-0.01, 11.498, -6.992], [0.011, 4.935, -6.988], [-2.317, 9.762, -7.02], [-2.318, 3.36, -6.848], [-2.32, 8.201, -4.639], [2.32, 8.201, -4.639], [-4.639, 6.561, -4.639], [0.0, 6.561, -4.639], [0.0, 11.481, -2.32], [0.0, 4.92, -2.32], [-2.32, 9.841, -2.32], [-2.32, 3.28, -2.32], [-2.32, 8.201, 0.0], [2.32, 8.201, 0.0], [-4.639, 6.561, 0.0], [0.0, 6.561, 0.0], [0.0, 11.481, 2.32], [0.0, 4.92, 2.32], [-2.32, 9.841, 2.32], [-2.32, 3.28, 2.32], [-2.32, 8.201, 4.639], [2.32, 8.201, 4.639], [-4.639, 6.561, 4.639], [0.0, 6.561, 4.639], [-0.0, 11.321, 6.823], [-0.003, 5.007, 7.021], [-2.413, 9.812, 6.981], [-2.227, 3.247, 6.982], [-0.002, -0.005, 8.901], [0.005, 6.711, 9.336], [-2.406, 8.278, 9.339], [2.406, 8.283, 9.346], [0.014, 2.196, 11.387], [0.001, 5.088, 11.716], [0.003, 12.393, 11.832], [2.281, 5.533, 13.385], [-2.278, 5.532, 13.386], [2.241, 8.814, 13.565], [-2.233, 8.814, 13.565], [-0.002, 2.254, 15.52], [-0.002, 8.816, 15.552], [-0.003, 12.104, 15.615], [-0.002, 5.526, 15.667], [-2.327, 7.2, 15.744], [2.321, 7.2, 15.745], [-2.321, 3.87, 15.745], [2.315, 3.87, 15.745], [-0.004, 0.608, 17.891], [-0.004, 10.466, 17.898], [-0.004, 3.902, 17.896], [-0.004, 7.165, 17.904], [2.318, 8.816, 17.902], [-2.325, 8.815, 17.902], [-2.331, 5.534, 17.917], [2.324, 5.534, 17.917], [2.314, 3.899, 20.202], [2.318, 7.175, 20.202], [-2.323, 3.899, 20.202], [-2.326, 7.174, 20.202], [-0.005, 5.536, 20.189], [-0.005, 8.817, 20.181], [-0.004, 12.098, 20.19], [-0.005, 2.256, 20.179], [-0.004, 3.903, 22.454], [-0.005, 7.174, 22.45], [-0.005, 10.463, 22.446], [-0.005, 0.617, 22.456], [-2.322, 5.539, 22.46], [-2.326, 8.82, 22.441], [2.312, 5.539, 22.46], [2.315, 8.82, 22.442]]}, "structure_relaxed_in_r2scan": {"lattice_angstrom": [[4.639, 6.561, 0.0], [-4.639, 6.561, 0.0], [-2.323, -2.847, 42.536]], "species": ["Hf", "Hf", "Hf", "Hf", "Ru", "Ru", "Ru", "Ru", "Hf", "Ru", "Ru", "Ru", "Hf", "Ru", "Hf", "Hf", "Te", "Hf", "Te", "Cd", "Te", "Te", "Cd", "Te", "Cd", "Cd", "Te", "Te", "Te", "Cd", "Cd", "Te", "Te", "Cd", "Cd", "Te", "Te", "Cd", "Cd", "Te", "Te", "Cd", "Cd", "Te", "Te", "Cd", "Cd", "Te", "Te", "Cd", "Cd", "Te", "Te", "Cd", "Cd", "Cd", "Cd", "Te", "Te", "Cd", "Te", "Te", "Cd", "Cd", "Te", "Te", "Hf", "Hf", "Hf", "Hf", "Ru", "Ru", "Ru", "Ru", "Ru", "Ru", "Ru", "Ru", "Hf", "Hf", "Hf", "Hf", "Ru", "Ru", "Ru", "Ru", "Hf", "Hf", "Hf", "Hf", "Ru", "Ru", "Ru", "Ru", "Hf", "Hf", "Hf", "Hf"], "cartesian_positions_angstrom": [[-2.319, 5.102, -17.898], [2.32, 5.103, -17.878], [-2.32, 8.378, -17.84], [2.32, 8.39, -17.822], [-0.01, 6.759, -17.812], [0.009, 0.198, -17.812], [-0.012, 3.442, -17.805], [0.012, 10.002, -17.805], [0.049, 5.094, -15.624], [2.319, 3.405, -15.668], [2.319, 6.761, -15.679], [-2.32, 6.699, -15.65], [-0.05, 11.655, -15.623], [-2.32, 3.575, -15.585], [-0.002, 8.374, -15.413], [0.002, 1.813, -15.412], [2.32, 8.435, -13.484], [-2.319, 5.252, -13.484], [-2.319, 8.322, -13.445], [2.318, 5.056, -13.399], [0.066, 11.636, -11.71], [-0.068, 5.072, -11.707], [-2.322, 3.352, -10.946], [-2.319, 8.499, -9.511], [-4.412, 6.706, -9.223], [-0.229, 6.703, -9.221], [2.318, 8.039, -9.002], [-0.012, 11.506, -6.996], [0.012, 4.944, -6.994], [-2.319, 9.762, -7.017], [-2.32, 3.37, -6.85], [-2.32, 8.201, -4.639], [2.32, 8.201, -4.639], [-4.639, 6.561, -4.639], [0.0, 6.561, -4.639], [0.0, 11.481, -2.32], [0.0, 4.92, -2.32], [-2.32, 9.841, -2.32], [-2.32, 3.28, -2.32], [-2.32, 8.201, 0.0], [2.32, 8.201, 0.0], [-4.639, 6.561, 0.0], [0.0, 6.561, 0.0], [0.0, 11.481, 2.32], [0.0, 4.92, 2.32], [-2.32, 9.841, 2.32], [-2.32, 3.28, 2.32], [-2.32, 8.201, 4.639], [2.32, 8.201, 4.639], [-4.639, 6.561, 4.639], [0.0, 6.561, 4.639], [-0.0, 11.335, 6.836], [-0.001, 5.018, 7.022], [-2.414, 9.812, 6.994], [-2.227, 3.249, 6.994], [-0.0, 0.04, 8.896], [0.001, 6.722, 9.342], [-2.395, 8.303, 9.358], [2.395, 8.304, 9.36], [0.005, 2.181, 11.444], [-0.002, 5.1, 11.738], [-0.002, 12.349, 11.837], [2.287, 5.528, 13.43], [-2.292, 5.526, 13.43], [2.279, 8.808, 13.586], [-2.278, 8.808, 13.586], [-0.002, 2.254, 15.527], [-0.002, 8.812, 15.554], [-0.003, 12.1, 15.603], [-0.003, 5.526, 15.642], [-2.317, 7.193, 15.755], [2.31, 7.193, 15.756], [-2.328, 3.87, 15.757], [2.321, 3.87, 15.757], [-0.003, 0.614, 17.889], [-0.003, 10.454, 17.897], [-0.003, 3.892, 17.894], [-0.003, 7.173, 17.901], [2.318, 8.813, 17.916], [-2.324, 8.813, 17.916], [-2.33, 5.533, 17.931], [2.323, 5.533, 17.932], [2.313, 3.899, 20.194], [2.319, 7.169, 20.194], [-2.32, 3.899, 20.194], [-2.326, 7.169, 20.194], [-0.004, 5.532, 20.166], [-0.003, 8.815, 20.152], [-0.004, 12.096, 20.169], [-0.004, 2.253, 20.156], [-0.004, 3.895, 22.439], [-0.004, 7.176, 22.428], [-0.004, 10.451, 22.423], [-0.004, 0.616, 22.435], [-2.32, 5.535, 22.446], [-2.324, 8.816, 22.424], [2.312, 5.535, 22.446], [2.316, 8.816, 22.424]]}}, {"contact_face": "(110)", "contact_strains_percent": [1.5, 1.5], "area_angstrom2": 91.3, "formula": "Cd25Hf36Ru32Te33", "electron_barrier_eV": 0.08, "hole_barrier_eV": 1.16, "interface_energy_J_per_m2": 1.2, "rough_electron_barriers_at_the_semiconductors_upper_and_lower_faces_from_the_field_in_its_middle_eV": [-0.17, 0.34], "depth_of_the_deepest_atom_whose_bonding_differs_from_the_bulks_angstrom": 5.1, "k_mesh": [4, 2, 1], "largest_force_eV_per_angstrom": 0.082, "relaxation_settled": true, "thickest_mixed_layer_angstrom": 0.0, "contact_atoms": 68, "contact_atoms_over_3.6_angstrom_from_the_semiconductors": 43, "structure_from_the_learned_potential": {"lattice_angstrom": [[4.639, 6.561, 0.0], [-9.278, 6.561, 0.0], [-3.641, -1.428, 35.343]], "species": ["Hf", "Hf", "Ru", "Ru", "Hf", "Hf", "Hf", "Ru", "Hf", "Ru", "Ru", "Ru", "Hf", "Hf", "Ru", "Ru", "Hf", "Hf", "Ru", "Ru", "Hf", "Hf", "Te", "Te", "Te", "Te", "Te", "Te", "Cd", "Te", "Te", "Te", "Cd", "Cd", "Cd", "Te", "Te", "Te", "Cd", "Cd", "Cd", "Te", "Te", "Te", "Cd", "Cd", "Cd", "Te", "Te", "Te", "Cd", "Cd", "Cd", "Te", "Te", "Te", "Cd", "Cd", "Cd", "Te", "Te", "Te", "Cd", "Cd", "Cd", "Te", "Te", "Te", "Cd", "Cd", "Cd", "Te", "Cd", "Te", "Cd", "Cd", "Te", "Te", "Te", "Te", "Hf", "Hf", "Hf", "Hf", "Ru", "Ru", "Hf", "Ru", "Hf", "Ru", "Ru", "Ru", "Ru", "Ru", "Hf", "Ru", "Hf", "Ru", "Hf", "Hf", "Hf", "Hf", "Ru", "Ru", "Ru", "Ru", "Ru", "Ru", "Hf", "Hf", "Hf", "Hf", "Hf", "Hf", "Ru", "Ru", "Ru", "Ru", "Ru", "Ru", "Hf", "Hf", "Hf", "Hf", "Hf", "Hf"], "cartesian_positions_angstrom": [[-0.131, 6.935, -14.234], [-1.649, 1.412, -14.211], [-0.922, 4.164, -14.303], [-8.601, 6.309, -14.281], [-6.275, 4.681, -14.143], [-4.773, 10.136, -14.133], [1.377, 2.519, -14.13], [2.161, 5.23, -14.209], [-3.177, 5.845, -14.024], [-3.98, 3.02, -14.157], [-2.453, 8.562, -14.13], [-5.542, 7.469, -14.112], [0.358, 4.833, -12.109], [3.831, 5.794, -12.097], [-4.758, 5.209, -12.013], [1.465, 7.286, -12.034], [-2.58, 3.478, -11.959], [-7.056, 6.865, -11.964], [-3.21, 10.825, -11.97], [-6.4, 9.733, -11.914], [-0.927, 8.994, -11.858], [-4.098, 8.085, -11.721], [-0.139, 2.033, -11.171], [-2.266, 5.984, -10.709], [2.119, 5.244, -9.969], [-2.62, 9.451, -9.621], [0.994, 8.701, -9.693], [-6.108, 8.041, -9.512], [-3.666, 12.219, -9.476], [-4.625, 5.223, -7.13], [-4.617, 11.521, -6.926], [-0.037, 5.04, -7.028], [-2.136, 10.159, -6.587], [-7.052, 9.968, -6.834], [-2.396, 3.683, -6.54], [-2.32, 8.201, -4.639], [-6.959, 8.201, -4.639], [-2.32, 1.64, -4.639], [-4.639, 6.561, -4.639], [-9.278, 6.561, -4.639], [0.0, 6.561, -4.639], [-4.639, 4.92, -2.32], [-4.639, 11.481, -2.32], [0.0, 4.92, -2.32], [-2.32, 9.841, -2.32], [-6.959, 9.841, -2.32], [-2.32, 3.28, -2.32], [-2.32, 8.201, 0.0], [-6.959, 8.201, 0.0], [-2.32, 1.64, 0.0], [-4.639, 6.561, 0.0], [-9.278, 6.561, 0.0], [0.0, 6.561, 0.0], [-4.639, 4.92, 2.32], [-4.639, 11.481, 2.32], [0.0, 4.92, 2.32], [-2.32, 9.841, 2.32], [-6.959, 9.841, 2.32], [-2.32, 3.28, 2.32], [-2.32, 8.201, 4.639], [-6.959, 8.201, 4.639], [-2.32, 1.64, 4.639], [-4.639, 6.561, 4.639], [-9.278, 6.561, 4.639], [0.0, 6.561, 4.639], [-4.693, 4.939, 7.041], [-4.668, 11.58, 6.959], [0.022, 4.917, 6.996], [-2.394, 10.002, 6.74], [-6.93, 9.878, 6.876], [-2.343, 3.347, 6.913], [2.729, 7.96, 8.903], [1.154, 5.704, 9.494], [-6.802, 8.477, 9.514], [-5.327, 5.98, 9.592], [-4.403, 12.715, 9.613], [-3.24, 9.783, 9.784], [-2.318, 6.768, 9.837], [-0.701, 3.974, 11.2], [0.362, 9.399, 11.228], [2.619, 7.489, 11.872], [-5.324, 9.927, 11.876], [1.035, 1.949, 12.06], [-2.168, 10.995, 12.108], [-3.016, 8.235, 12.154], [-5.991, 7.024, 12.162], [-3.661, 5.534, 12.145], [1.682, 5.009, 12.18], [-0.557, 6.73, 12.168], [-4.483, 12.531, 12.298], [-6.858, 9.281, 14.282], [-3.736, 10.367, 14.356], [-2.21, 6.058, 14.33], [-0.69, 1.594, 14.355], [-4.528, 7.707, 14.307], [-5.272, 4.949, 14.394], [0.059, 4.313, 14.266], [0.886, 7.074, 14.389], [-3.0, 3.177, 14.234], [3.193, 5.444, 14.354], [-1.444, 8.798, 14.341], [-7.588, 6.534, 14.408], [-4.525, 12.545, 16.669], [0.131, 9.3, 16.588], [1.628, 4.867, 16.595], [-6.074, 7.126, 16.648], [-2.961, 8.218, 16.635], [-1.463, 3.814, 16.562], [-5.308, 9.833, 16.632], [-0.66, 6.547, 16.6], [0.874, 2.17, 16.616], [-2.205, 10.935, 16.653], [-3.754, 5.466, 16.591], [2.423, 7.63, 16.606], [-3.727, 10.396, 18.944], [0.877, 7.08, 18.851], [-6.853, 9.274, 18.859], [-5.31, 4.943, 18.873], [-2.208, 6.006, 18.9], [-0.694, 1.621, 18.905], [-4.545, 7.665, 18.874], [0.113, 4.34, 18.86], [-7.615, 6.558, 18.923], [-1.439, 8.762, 18.896], [-2.991, 3.264, 18.854], [3.201, 5.453, 18.896]]}, "structure_relaxed_in_r2scan": {"lattice_angstrom": [[4.639, 6.561, 0.0], [-9.278, 6.561, 0.0], [-3.587, -1.441, 35.302]], "species": ["Hf", "Hf", "Ru", "Ru", "Hf", "Hf", "Hf", "Ru", "Hf", "Ru", "Ru", "Ru", "Hf", "Hf", "Ru", "Ru", "Hf", "Hf", "Ru", "Ru", "Hf", "Hf", "Te", "Te", "Te", "Te", "Te", "Te", "Cd", "Te", "Te", "Te", "Cd", "Cd", "Cd", "Te", "Te", "Te", "Cd", "Cd", "Cd", "Te", "Te", "Te", "Cd", "Cd", "Cd", "Te", "Te", "Te", "Cd", "Cd", "Cd", "Te", "Te", "Te", "Cd", "Cd", "Cd", "Te", "Te", "Te", "Cd", "Cd", "Cd", "Te", "Te", "Te", "Cd", "Cd", "Cd", "Te", "Cd", "Te", "Cd", "Cd", "Te", "Te", "Te", "Te", "Hf", "Hf", "Hf", "Hf", "Ru", "Ru", "Hf", "Ru", "Hf", "Ru", "Ru", "Ru", "Ru", "Ru", "Hf", "Ru", "Hf", "Ru", "Hf", "Hf", "Hf", "Hf", "Ru", "Ru", "Ru", "Ru", "Ru", "Ru", "Hf", "Hf", "Hf", "Hf", "Hf", "Hf", "Ru", "Ru", "Ru", "Ru", "Ru", "Ru", "Hf", "Hf", "Hf", "Hf", "Hf", "Hf"], "cartesian_positions_angstrom": [[-0.156, 6.983, -14.216], [-1.66, 1.425, -14.203], [-0.939, 4.193, -14.27], [-8.618, 6.343, -14.258], [-6.304, 4.705, -14.184], [-4.792, 10.145, -14.124], [1.358, 2.546, -14.114], [2.162, 5.237, -14.204], [-3.19, 5.86, -14.098], [-3.988, 3.03, -14.18], [-2.472, 8.574, -14.111], [-5.564, 7.502, -14.156], [0.261, 4.927, -12.062], [3.843, 5.839, -12.084], [-4.727, 5.295, -12.129], [1.477, 7.254, -12.032], [-2.573, 3.496, -11.936], [-6.994, 6.85, -11.933], [-3.244, 10.898, -11.971], [-6.442, 9.717, -11.909], [-0.875, 9.156, -11.841], [-4.045, 8.026, -11.728], [-0.079, 2.092, -11.199], [-2.385, 5.864, -10.51], [2.14, 5.185, -9.983], [-2.621, 9.48, -9.662], [0.996, 8.59, -9.712], [-6.128, 8.175, -9.494], [-3.692, 12.287, -9.462], [-4.621, 5.202, -7.11], [-4.639, 11.516, -6.906], [-0.008, 5.016, -7.013], [-2.171, 10.164, -6.613], [-7.044, 9.861, -6.973], [-2.379, 3.703, -6.525], [-2.32, 8.201, -4.639], [-6.959, 8.201, -4.639], [-2.32, 1.64, -4.639], [-4.639, 6.561, -4.639], [-9.278, 6.561, -4.639], [0.0, 6.561, -4.639], [-4.639, 4.92, -2.32], [-4.639, 11.481, -2.32], [0.0, 4.92, -2.32], [-2.32, 9.841, -2.32], [-6.959, 9.841, -2.32], [-2.32, 3.28, -2.32], [-2.32, 8.201, 0.0], [-6.959, 8.201, 0.0], [-2.32, 1.64, 0.0], [-4.639, 6.561, 0.0], [-9.278, 6.561, 0.0], [0.0, 6.561, 0.0], [-4.639, 4.92, 2.32], [-4.639, 11.481, 2.32], [0.0, 4.92, 2.32], [-2.32, 9.841, 2.32], [-6.959, 9.841, 2.32], [-2.32, 3.28, 2.32], [-2.32, 8.201, 4.639], [-6.959, 8.201, 4.639], [-2.32, 1.64, 4.639], [-4.639, 6.561, 4.639], [-9.278, 6.561, 4.639], [0.0, 6.561, 4.639], [-4.717, 4.929, 6.996], [-4.673, 11.626, 6.988], [0.018, 4.915, 6.986], [-2.425, 9.966, 6.8], [-6.923, 9.907, 6.876], [-2.351, 3.375, 6.88], [2.514, 8.015, 8.911], [1.037, 5.717, 9.568], [-6.78, 8.436, 9.522], [-5.366, 5.88, 9.612], [-4.463, 12.944, 9.636], [-3.27, 9.788, 9.778], [-2.334, 6.719, 9.858], [-0.784, 3.832, 11.207], [0.186, 9.306, 11.515], [2.582, 7.488, 11.881], [-5.322, 9.95, 11.916], [1.059, 1.942, 12.082], [-2.24, 11.075, 12.097], [-2.958, 8.25, 12.128], [-5.95, 7.058, 12.138], [-3.685, 5.499, 12.146], [1.673, 4.917, 12.212], [-0.582, 6.562, 12.173], [-4.51, 12.524, 12.312], [-6.807, 9.273, 14.32], [-3.723, 10.379, 14.359], [-2.191, 6.052, 14.331], [-0.648, 1.626, 14.361], [-4.496, 7.723, 14.301], [-5.267, 4.963, 14.359], [0.114, 4.301, 14.319], [0.923, 7.121, 14.353], [-2.939, 3.225, 14.268], [3.206, 5.441, 14.369], [-1.397, 8.796, 14.306], [-7.576, 6.549, 14.426], [-4.497, 12.557, 16.644], [0.155, 9.312, 16.57], [1.669, 4.89, 16.594], [-6.038, 7.122, 16.621], [-2.939, 8.217, 16.607], [-1.426, 3.818, 16.572], [-5.271, 9.835, 16.607], [-0.632, 6.562, 16.583], [0.912, 2.178, 16.615], [-2.178, 10.927, 16.624], [-3.727, 5.48, 16.583], [2.454, 7.65, 16.601], [-3.706, 10.397, 18.881], [0.908, 7.092, 18.83], [-6.82, 9.284, 18.85], [-5.273, 4.941, 18.846], [-2.176, 6.009, 18.853], [-0.654, 1.628, 18.868], [-4.506, 7.669, 18.852], [0.139, 4.352, 18.849], [-7.59, 6.565, 18.899], [-1.407, 8.754, 18.857], [-2.95, 3.278, 18.844], [3.236, 5.476, 18.873]]}}, {"contact_face": "(100)", "contact_strains_percent": [1.5, -4.3], "area_angstrom2": 60.9, "formula": "Cd25Hf30Ru24Te28", "electron_barrier_eV": -0.11, "hole_barrier_eV": 1.36, "interface_energy_J_per_m2": 0.89, "rough_electron_barriers_at_the_semiconductors_upper_and_lower_faces_from_the_field_in_its_middle_eV": [0.27, -0.5], "k_mesh": [4, 4, 1], "largest_force_eV_per_angstrom": 0.099, "relaxation_settled": true, "thickest_mixed_layer_angstrom": 0.0, "contact_atoms": 54, "contact_atoms_over_3.6_angstrom_from_the_semiconductors": 41, "structure_from_the_learned_potential": {"lattice_angstrom": [[0.0, 6.561, 0.0], [-9.278, 0.0, 0.0], [-2.263, -2.54, 46.727]], "species": ["Hf", "Hf", "Hf", "Hf", "Hf", "Hf", "Ru", "Ru", "Ru", "Ru", "Ru", "Ru", "Hf", "Hf", "Hf", "Hf", "Hf", "Hf", "Te", "Te", "Te", "Cd", "Cd", "Te", "Te", "Cd", "Cd", "Te", "Cd", "Cd", "Te", "Te", "Te", "Cd", "Cd", "Te", "Te", "Cd", "Cd", "Te", "Te", "Cd", "Cd", "Te", "Te", "Cd", "Cd", "Te", "Te", "Cd", "Cd", "Te", "Te", "Cd", "Cd", "Te", "Te", "Cd", "Cd", "Cd", "Cd", "Te", "Te", "Te", "Cd", "Cd", "Te", "Cd", "Te", "Te", "Te", "Hf", "Hf", "Hf", "Hf", "Hf", "Hf", "Ru", "Ru", "Ru", "Ru", "Ru", "Ru", "Hf", "Hf", "Hf", "Hf", "Hf", "Hf", "Ru", "Ru", "Ru", "Ru", "Ru", "Ru", "Hf", "Hf", "Hf", "Hf", "Hf", "Hf", "Ru", "Ru", "Ru", "Ru", "Ru", "Ru"], "cartesian_positions_angstrom": [[-8.472, 0.424, -20.193], [-5.37, 3.707, -20.192], [-8.47, 3.708, -20.191], [-5.371, 0.423, -20.192], [-2.283, 0.424, -20.153], [-2.282, 3.709, -20.151], [-6.925, 5.344, -18.607], [-3.823, 2.066, -18.555], [-0.749, 2.066, -18.556], [-0.742, 5.346, -18.495], [-3.83, 5.346, -18.494], [-6.926, 2.065, -18.467], [-8.496, 0.418, -16.919], [-5.388, 0.411, -16.918], [-5.371, 3.704, -16.914], [-8.495, 3.71, -16.912], [-2.304, 0.478, -16.794], [-2.294, 3.664, -16.778], [-6.937, 5.328, -14.808], [-4.188, 2.046, -14.686], [-0.405, 2.052, -14.686], [-3.752, 5.378, -14.513], [-0.861, 5.384, -14.515], [-4.521, 5.07, -11.687], [-0.073, 5.072, -11.695], [-6.938, 3.712, -11.342], [-2.295, 3.54, -11.04], [-6.946, 1.713, -9.367], [-4.657, 0.055, -9.265], [-9.23, 0.051, -9.268], [-2.305, 1.6, -9.127], [-4.659, 4.938, -7.001], [0.038, 4.938, -7.001], [-2.308, 3.362, -6.842], [-6.947, 3.258, -6.922], [-2.32, 1.64, -4.639], [-6.959, 1.64, -4.639], [0.0, 0.0, -4.639], [-4.639, 0.0, -4.639], [0.0, 4.92, -2.32], [-4.639, 4.92, -2.32], [-6.959, 3.28, -2.32], [-2.32, 3.28, -2.32], [-6.959, 1.64, 0.0], [-2.32, 1.64, 0.0], [-4.639, 0.0, 0.0], [0.0, 0.0, 0.0], [-4.639, 4.92, 2.32], [0.0, 4.92, 2.32], [-2.32, 3.28, 2.32], [-6.959, 3.28, 2.32], [-2.32, 1.64, 4.639], [-6.959, 1.64, 4.639], [0.0, 0.0, 4.639], [-4.639, 0.0, 4.639], [0.021, 4.9, 6.926], [-4.621, 4.884, 6.933], [-6.95, 3.25, 6.978], [-2.284, 3.255, 6.974], [-4.61, 0.09, 9.125], [-9.245, 6.466, 9.264], [-2.258, 1.624, 9.317], [-6.96, 1.628, 9.327], [-4.594, 4.993, 11.441], [-2.26, 3.389, 11.513], [-6.934, 3.406, 11.519], [-9.243, 4.944, 11.608], [-4.57, 6.024, 14.063], [-6.447, 2.782, 14.542], [-2.662, 2.778, 14.544], [-9.182, 6.113, 14.844], [-4.552, 1.13, 16.566], [-4.551, 4.351, 16.605], [-1.486, 4.445, 16.742], [-7.618, 4.45, 16.747], [-7.612, 1.202, 16.754], [-1.488, 1.196, 16.755], [-2.999, 6.08, 18.276], [-6.088, 6.079, 18.277], [-9.182, 2.813, 18.292], [-6.078, 2.802, 18.379], [-3.006, 2.804, 18.38], [-9.183, 6.086, 18.409], [-4.541, 1.154, 19.969], [-4.542, 4.441, 19.977], [-7.628, 4.447, 20.021], [-1.455, 4.447, 20.02], [-7.628, 1.162, 20.022], [-1.454, 1.162, 20.023], [-6.084, 6.084, 21.629], [-3.001, 6.084, 21.628], [-9.181, 6.087, 21.657], [-6.085, 2.803, 21.65], [-3.0, 2.803, 21.65], [-9.181, 2.806, 21.632], [-4.542, 4.445, 23.274], [-1.452, 4.445, 23.274], [-7.633, 4.445, 23.275], [-4.542, 1.164, 23.272], [-1.452, 1.165, 23.276], [-7.633, 1.165, 23.275], [-6.088, 6.086, 24.894], [-3.0, 6.087, 24.893], [-9.183, 6.086, 24.91], [-6.087, 2.806, 24.913], [-3.001, 2.806, 24.914], [-9.183, 2.806, 24.88]]}, "structure_relaxed_in_r2scan": {"lattice_angstrom": [[0.0, 6.561, 0.0], [-9.278, 0.0, 0.0], [-2.259, -2.538, 46.633]], "species": ["Hf", "Hf", "Hf", "Hf", "Hf", "Hf", "Ru", "Ru", "Ru", "Ru", "Ru", "Ru", "Hf", "Hf", "Hf", "Hf", "Hf", "Hf", "Te", "Te", "Te", "Cd", "Cd", "Te", "Te", "Cd", "Cd", "Te", "Cd", "Cd", "Te", "Te", "Te", "Cd", "Cd", "Te", "Te", "Cd", "Cd", "Te", "Te", "Cd", "Cd", "Te", "Te", "Cd", "Cd", "Te", "Te", "Cd", "Cd", "Te", "Te", "Cd", "Cd", "Te", "Te", "Cd", "Cd", "Cd", "Cd", "Te", "Te", "Te", "Cd", "Cd", "Te", "Cd", "Te", "Te", "Te", "Hf", "Hf", "Hf", "Hf", "Hf", "Hf", "Ru", "Ru", "Ru", "Ru", "Ru", "Ru", "Hf", "Hf", "Hf", "Hf", "Hf", "Hf", "Ru", "Ru", "Ru", "Ru", "Ru", "Ru", "Hf", "Hf", "Hf", "Hf", "Hf", "Hf", "Ru", "Ru", "Ru", "Ru", "Ru", "Ru"], "cartesian_positions_angstrom": [[-8.477, 0.421, -20.145], [-5.372, 3.706, -20.143], [-8.477, 3.706, -20.144], [-5.372, 0.421, -20.144], [-2.285, 0.421, -20.102], [-2.285, 3.707, -20.1], [-6.926, 5.343, -18.561], [-3.827, 2.063, -18.517], [-0.747, 2.063, -18.517], [-0.743, 5.345, -18.456], [-3.831, 5.345, -18.457], [-6.926, 2.062, -18.502], [-8.468, 0.422, -16.906], [-5.371, 0.425, -16.905], [-5.37, 3.695, -16.905], [-8.477, 3.694, -16.905], [-2.281, 0.497, -16.755], [-2.285, 3.622, -16.742], [-6.925, 5.318, -14.802], [-4.136, 2.055, -14.698], [-0.431, 2.055, -14.699], [-3.747, 5.361, -14.642], [-0.829, 5.362, -14.638], [-4.522, 5.061, -11.71], [-0.082, 5.058, -11.706], [-6.94, 3.736, -11.369], [-2.303, 3.52, -11.1], [-6.948, 1.709, -9.377], [-4.658, 0.025, -9.328], [-9.239, 0.025, -9.327], [-2.309, 1.598, -9.14], [-4.661, 4.947, -6.99], [0.035, 4.947, -6.989], [-2.313, 3.358, -6.888], [-6.952, 3.254, -6.966], [-2.32, 1.64, -4.639], [-6.959, 1.64, -4.639], [0.0, 0.0, -4.639], [-4.639, 0.0, -4.639], [0.0, 4.92, -2.32], [-4.639, 4.92, -2.32], [-6.959, 3.28, -2.32], [-2.32, 3.28, -2.32], [-6.959, 1.64, 0.0], [-2.32, 1.64, 0.0], [-4.639, 0.0, 0.0], [0.0, 0.0, 0.0], [-4.639, 4.92, 2.32], [0.0, 4.92, 2.32], [-2.32, 3.28, 2.32], [-6.959, 3.28, 2.32], [-2.32, 1.64, 4.639], [-6.959, 1.64, 4.639], [0.0, 0.0, 4.639], [-4.639, 0.0, 4.639], [0.017, 4.9, 6.906], [-4.623, 4.893, 6.922], [-6.952, 3.26, 7.011], [-2.293, 3.262, 7.01], [-4.611, 0.091, 9.148], [-9.247, 6.47, 9.27], [-2.259, 1.629, 9.322], [-6.96, 1.632, 9.328], [-4.595, 5.007, 11.448], [-2.276, 3.375, 11.601], [-6.918, 3.386, 11.605], [-9.24, 4.92, 11.575], [-4.574, 6.046, 14.089], [-6.435, 2.777, 14.573], [-2.674, 2.776, 14.576], [-9.182, 6.124, 14.864], [-4.546, 1.167, 16.605], [-4.546, 4.368, 16.611], [-1.502, 4.424, 16.772], [-7.59, 4.424, 16.774], [-7.592, 1.197, 16.793], [-1.5, 1.196, 16.79], [-3.006, 6.082, 18.298], [-6.088, 6.083, 18.302], [-9.186, 2.805, 18.352], [-6.082, 2.809, 18.376], [-3.011, 2.808, 18.375], [-9.187, 6.078, 18.386], [-4.545, 1.164, 19.977], [-4.545, 4.451, 19.977], [-7.634, 4.45, 20.01], [-1.458, 4.45, 20.009], [-7.633, 1.163, 20.013], [-1.458, 1.163, 20.012], [-6.087, 6.085, 21.612], [-3.003, 6.085, 21.612], [-9.184, 6.086, 21.625], [-6.087, 2.805, 21.624], [-3.003, 2.805, 21.624], [-9.184, 2.805, 21.615], [-4.545, 4.443, 23.256], [-1.455, 4.445, 23.25], [-7.635, 4.445, 23.25], [-4.545, 1.164, 23.256], [-1.455, 1.165, 23.25], [-7.634, 1.166, 23.251], [-6.088, 6.085, 24.866], [-3.002, 6.085, 24.866], [-9.184, 6.085, 24.868], [-6.086, 2.805, 24.879], [-3.003, 2.804, 24.879], [-9.184, 2.804, 24.857]]}}], "notes_on_the_results": {"notes": ["in cells 1, 2 and 3 the two interfaces together are rich in the semiconductor's anions, as the search could choose among a face's endings and add atoms; a real contact with fewer to draw on could have another barrier", "at electron barriers under 0.12 eV the Fermi level is inside r²SCAN's own conduction band, whose electrons may hold the barrier up", "the search could add or remove atoms at the chemical potentials given, as if from a reservoir, and the interface energy includes what that gained; had the two crystals been their only source, with pure elements left over, the same cells would give 1.71 J/m², or less if those elements reacted in turn", "the calculated gap is 0.2 to 0.4 eV narrower than the measured one"]}, "run_times": ["structure search with the learned potential PET-MAD, 3 runs (98 to 126 atoms): 513 to 725 s each on 16 vCPUs (AMD EPYC).", "r²SCAN relaxation in our DFT code, 3 runs (98 to 126 atoms): 224 to 444 s each on 16 vCPUs (AMD EPYC, Intel Xeon).", "r²SCAN single point in our DFT code (98 atoms): 1,808 s on 16 vCPUs (Intel Xeon).", "r²SCAN single point in our DFT code, 2 runs (107 to 126 atoms): 211 to 364 s each on 16 vCPUs (AMD EPYC, Intel Xeon)."]}